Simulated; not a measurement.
{"formula": "Li3V5O10", "space_group": "P-1", "property": "electric field gradients and quadrupole couplings", "method": {"name": "r²SCAN+U (U = 1 eV on V)", "program": "dft", "known_error": "In our tests on 74 crystals, none a known magnet or with a U, 83 quadrupole couplings lay typically 10% from the measured ones, but small ones can be far off, and in four salts with nearly degenerate d orbitals Fe's Mössbauer splittings were mostly 1.6 to 3 times too large."}, "notes": ["The gradients are for atoms at rest. Vzz is the tensor's principal value of largest size. A coupling is the size of eQVzz/h, for the isotope's tabulated quadrupole moment Q (Stone, IAEA, INDC(NDS)-0833, 2021). A site's number counts its element's sites in the structure's order.", "The gradients are those of the magnetic state, whose order, uneven filling of the orbitals or slight distortion can give a site a gradient or an asymmetry that the structure's symmetry forbids. Where it makes a site's atoms differ, the largest is given. An NQR line leaves out the hyperfine field of that order, which would split it.", "The remaining notes are on the crystal's structure and ground state.", "In our tests on oxides, the gap in r²SCAN with a U missed measured ones by 0.5 eV on average, and was about as often too wide as too narrow.", "r²SCAN+U can choose the wrong magnetic order, or give one to a crystal that really has none."], "caution": "Some of these results are doubtful; see the notes after them.", "values": {"sites": {"Li1": {"Vzz_1e21_V_per_m2": 0.22, "asymmetry": 0.35, "isotope": "7Li", "quadrupole_coupling_size_MHz": 0.215, "highest_NQR_line_MHz": 0.11}, "Li2": {"Vzz_1e21_V_per_m2": 0.166, "asymmetry": 0.25, "isotope": "7Li", "quadrupole_coupling_size_MHz": 0.161, "highest_NQR_line_MHz": 0.081}, "V1": {"Vzz_1e21_V_per_m2": -5.96, "asymmetry": 0.51, "Vzz_axis": "at 76° to its shortest bond (to O)", "isotope": "51V", "quadrupole_coupling_size_MHz": 7.49, "highest_NQR_line_MHz": 1.56}, "V2": {"Vzz_1e21_V_per_m2": 3.0, "asymmetry": 0.57, "Vzz_axis": "towards a neighbouring O", "isotope": "51V", "quadrupole_coupling_size_MHz": 3.77, "highest_NQR_line_MHz": 0.78}, "V3": {"Vzz_1e21_V_per_m2": -6.49, "asymmetry": 0.56, "Vzz_axis": "at 78° to its shortest bond (to O)", "isotope": "51V", "quadrupole_coupling_size_MHz": 8.17, "highest_NQR_line_MHz": 1.69}, "O1": {"Vzz_1e21_V_per_m2": 1.49, "asymmetry": 0.32, "isotope": "17O", "quadrupole_coupling_size_MHz": 0.92, "highest_NQR_line_MHz": 0.271}, "O2": {"Vzz_1e21_V_per_m2": 1.79, "asymmetry": 0.14, "isotope": "17O", "quadrupole_coupling_size_MHz": 1.11, "highest_NQR_line_MHz": 0.331}, "O3": {"Vzz_1e21_V_per_m2": 1.72, "asymmetry": 0.7, "isotope": "17O", "quadrupole_coupling_size_MHz": 1.07, "highest_NQR_line_MHz": 0.297}, "O4": {"Vzz_1e21_V_per_m2": 3.24, "asymmetry": 0.81, "isotope": "17O", "quadrupole_coupling_size_MHz": 2.01, "highest_NQR_line_MHz": 0.547}, "O5": {"Vzz_1e21_V_per_m2": -1.7, "asymmetry": 0.93, "isotope": "17O", "quadrupole_coupling_size_MHz": 1.05, "highest_NQR_line_MHz": 0.282}}}, "structure": {"cell": {"a": 5.047, "b": 5.075, "c": 7.776, "alpha": 74.41, "beta": 73.25, "gamma": 76.88}, "sites": [["Li", "1a", 0, 0, 0], ["Li", "2i", 0.4746, 0.6912, 0.1135], ["V", "1h", 0.5, 0.5, 0.5], ["V", "2i", 0.0219, 0.3796, 0.1865], ["V", "2i", 0.0427, 0.194, 0.5964], ["O", "2i", 0.1884, 0.0419, 0.172], ["O", "2i", 0.2115, 0.6073, 0.9809], ["O", "2i", 0.2188, 0.8251, 0.5555], ["O", "2i", 0.2259, 0.4584, 0.3559], ["O", "2i", 0.2598, 0.3003, 0.7291]], "relaxed_in": "r²SCAN+U (U = 1 eV on V)", "starting_structure": "a calculated one from the Materials Project"}, "ground_state": {"method": "r²SCAN+U", "program": "dft", "energy_above_hull_meV_per_atom": 57, "magnetic_order": "antiferromagnetic"}, "notes_on_the_results": {"notes": ["By Löwdin's projections, V1's d orbitals hold 3.30 electrons, and dxy + dx²−y² − (dxz + dyz)/2 − dz² is −0.60, with z along the axis of Vzz; V2's d orbitals hold 3.23 electrons, and dxy + dx²−y² − (dxz + dyz)/2 − dz² is +0.51, with z along the axis of Vzz; V3's d orbitals hold 3.32 electrons, and dxy + dx²−y² − (dxz + dyz)/2 − dz² is −0.64, with z along the axis of Vzz. These counts move charge from anions to cations, so they compare only between sites with like neighbours, and to about 0.03 electron. A positive imbalance makes Vzz more positive, but uneven p orbitals, which aren't counted, often outweigh it.", "Where the asymmetry is near 1, Vzz's sign and axis say little.", "The remaining notes are on the crystal's structure and ground state.", "The electrons with a U may settle in several states, and this is the lowest that a search found in this cell."]}, "run_times": {"this_property": ["r²SCAN+U single point with electric field gradients (36 atoms, 144 k-points, spin-polarised): 2.9 min on 16 vCPUs (Intel Xeon).", "r²SCAN+U single point (36 atoms, 144 k-points, spin-polarised): 3.1 min on 16 vCPUs (Intel Xeon).", "Together these used 96 vCPU-minutes."]}}